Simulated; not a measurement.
{"compound": "In2(C4H11OSi)2(CH2SiMe3)4", "formula": "C24H66In2O2Si6", "g_per_mol": 784.9, "ligands_with_charges_guessed_from_their_bond_lengths": {"C4H11OSi": "C[Si](C)(C)C[O-], bound by 1 O to 2 metal atoms in the start", "CH2SiMe3": "C[Si](C)(C)[CH2-], bound by 1 C in the start"}, "crystal": "This packing is hypothetical. The start is the measured structure of Ga2(C4H11OSi)2(CH2SiMe3)4 (at 153 K, Dembowski et al., 1993, doi:10.1107/S0108270192013337; COD 2001513), with its Ga replaced by In. A real crystal of the compound, if there is one, may pack or join in another way, which would probably make it less volatile. As it's used here, it's in P-1 and is made of molecules, with 2 C24H66In2O2Si6 in a primitive cell.", "method": "Plane-wave PAW DFT in VASP 6.6.1, at 520 eV, without spin–orbit coupling. rev-vdW-DF2 relaxed the crystal, with its cell and in its starting symmetry unless a mode at Γ proved clearly unstable, and the free molecule. r²SCAN-D4, r²SCAN+rVV10 and, in all but the dearest crystals, PBE0-D4 are single points on those structures. The compound is taken to stay this crystal and to evaporate whole: melting, other crystal forms, the loss of a ligand and decomposition weren't calculated, so a value doesn't show that it can be sublimed. Each molecule is in a cube that keeps it over 9 Å from its images, with a dipole correction. The crystal's k-mesh is 2×2×1 for its energies, in a primitive cell of 12.0×12.5×14.2 Å, and repeats over at least 10.5 Å for its relaxation. PBE0's exact exchange is cut off at 7 Å in both phases. No other size of molecule was tried in the vapour. Every method shares rev-vdW-DF2's harmonic vibrations. The crystal has no thermal expansion or disorder, which overstates the entropy of sublimation and the pressure. The gas is ideal, with one conformer and any mirror image. Above its melting point the real pressure is the liquid's, which is lower. The vibrations come from finite differences, of 0.007 Å in the gas and 0.007 Å in the crystal, in a cell of 200 atoms at one k-point, with Phonopy and no dipole–dipole correction. Imaginary modes count as real, and none as under 8 cm⁻¹. By our own approximation, each group that can turn has a weak further spring, so that its entropy tends to a free rotor's and doesn't grow without limit.", "known_errors": ["In a check against measurements, rev-vdW-DF2 met our marks for enthalpies and temperatures, but missed our mark for changes between like compounds. They're mostly halides, carbonyls, cyclopentadienyls and β-diketonates, with no amide or alkoxide. Some vibrations, single points and gases' shapes were redone after its first scores.", "On 69 measured crystals the enthalpy's mean error was 13% in rev-vdW-DF2, 13% in r²SCAN-D4, 19% in r²SCAN+rVV10 and 11% in PBE0-D4, with biases of +8%, +3%, +17% and +3%. Part of that is the measurements', as two of one compound differ by 13% on average, in the 39 that have several. In rev-vdW-DF2 the change between 92 like pairs was off by 14 kJ/mol (81% of its mean size), with the right sign in 40 of the 53 changes of 10 kJ/mol or more.", "On 29, the kelvins at which a measured pressure is reached were off by 8%, 12%, 8% and 12%, in that order of methods, and the pressures by a mean 1.0, 1.6, 1.0 and 1.7 powers of ten. For the 16 metal-organics, hypothetical packings included, log10 of the calculated pressure over the measured one averaged +1.2, +1.9, +0.1 and +2.4, and 9 M(acac)3's entropies of sublimation were 12 to 20% too high, which r²SCAN+rVV10's high enthalpies offset.", "Hypothetical packings were off by 24% in 25 enthalpies and 15% in 6 temperatures, in rev-vdW-DF2. The worst temperature, ZrBr4's, was off by -44%.", "A second DFT program, our DFT code, repeated 44 early crystals' static energies on the same structures. It differed by a mean 1.5% in r²SCAN+rVV10, but was always lower in rev-vdW-DF2: by 4 to 7% for compounds with carbon, and by up to 18% for halides.", "In small crystals, 680 eV (six tested) or finer grids (five) moved the static energies by 0.6% at most. Another 3 Å on the least vacuum and the mesh's least repeat (eleven) moved them by up to 0.3%, or 2% in SbI3. A larger cell for the vibrations moved six crystals' entropies by up to 1.6%, and their lowest optical modes by up to 7%, but in 39 whose first cell had forces of over 0.04 eV/Å it moved the entropy by up to 6%, and in 17 of those a low mode by 10 to 58%. ", "For a random 30 early molecules of over 35 atoms, a longer search of the gas's shapes, from another seed, gained at most 0.6 kJ/mol (0.3% of the static energy). "], "spin": {"net_unpaired_electrons": "0", "about": "No other spin of the crystal's own molecule was calculated. The monomer's spin was chosen separately."}, "sublimation": [{"change": "In2(C4H11OSi)2(CH2SiMe3)4, crystal → In2(C4H11OSi)2(CH2SiMe3)4, gas", "static_energy_kJ_per_mol": {"rev-vdW-DF2": 170.9, "r²SCAN-D4": 143.6, "r²SCAN+rVV10": 163.2, "PBE0-D4": 148.0, "range": "27.3 kJ/mol, 17% of their mean size"}, "enthalpy_at_298_K_kJ_per_mol": {"rev-vdW-DF2": 167.3, "r²SCAN-D4": 140.0, "r²SCAN+rVV10": 159.5, "PBE0-D4": 144.3, "range": "27.3 kJ/mol, 18% of their mean size"}, "entropy_at_298_K_and_1_bar_J_per_mol_K": 311, "zero_point_change_kJ_per_mol": -4.9}, {"change": "1/2 In2(C4H11OSi)2(CH2SiMe3)4, crystal → InC12H33OSi3 (the monomer), gas", "static_energy_kJ_per_mol": {"rev-vdW-DF2": 185.5, "r²SCAN-D4": 181.8, "r²SCAN+rVV10": 194.4, "PBE0-D4": 183.3, "range": "12.6 kJ/mol, 7% of their mean size"}, "enthalpy_at_298_K_kJ_per_mol": {"rev-vdW-DF2": 180.6, "r²SCAN-D4": 176.9, "r²SCAN+rVV10": 189.5, "PBE0-D4": 178.5, "range": "12.6 kJ/mol, 7% of their mean size"}, "entropy_at_298_K_and_1_bar_J_per_mol_K": 275, "zero_point_change_kJ_per_mol": -5.6}], "vapour_pressure_over_the_crystal": {"°C": [25, 125, 175, 225], "log10_Pa": {"r²SCAN-D4": [-3.3, 2.9, 4.9, 6.5], "r²SCAN+rVV10": [-6.7, 0.3, 2.6, 4.4], "PBE0-D4": [-4.0, 2.3, 4.4, 6.0]}, "K_at_which_it_is_133_Pa_(1_Torr)": {"rev-vdW-DF2": 459, "r²SCAN-D4": 383, "r²SCAN+rVV10": 437, "PBE0-D4": 395, "range": "76 K, 18% of their mean size"}, "share_of_the_molecules_there": {"In2(C4H11OSi)2(CH2SiMe3)4": {"rev-vdW-DF2": 1.0, "r²SCAN-D4": 1.0, "r²SCAN+rVV10": 1.0, "PBE0-D4": 1.0}, "InC12H33OSi3 (the monomer)": {"rev-vdW-DF2": 0.00041, "r²SCAN-D4": 1.2e-07, "r²SCAN+rVV10": 3.5e-06, "PBE0-D4": 4e-07}}}, "parts_of_the_first_static_energy_kJ_per_mol": {"parting_the_rigid_molecules_in_rev-vdW-DF2": 183.8, "their_relaxing_in_the_gas_in_rev-vdW-DF2": -12.9, "the_D4_term_of_r²SCAN-D4": 118.0, "the_D4_term_of_PBE0-D4": 187.3}, "in_rev-vdW-DF2": {"mean_bonds_Å": {"relaxed_crystal": {"In–O": 2.204, "In–C": 2.179}, "gas": {"In–O": 2.21, "In–C": 2.176}}, "crystal": {"density_g_per_cm3": 1.307, "short_contacts_between_molecules_Å": {"H···H": 2.13, "C···H": 2.77, "Si···H": 3.22}, "lowest_optical_modes_at_Γ_cm-1": "25 26 27 30 30 34 37 38 39 40 41 43", "space_group": "P-1", "hall_symbol": "-P 1", "cell_Å_and_degrees": [11.954, 12.527, 14.213, 102.195, 105.897, 90.845], "fractional_sites": "In 0.5568 0.9763 0.9016; In 0.9547 0.6265 0.4913; Si 0.6317 0.6983 0.9904; Si 0.4489 0.9470 0.6488; Si 0.7950 0.1628 0.9694; Si 0.8852 0.4249 0.7271; Si 0.6587 0.5681 0.3726; Si 0.9893 0.8761 0.6534; O 0.5258 0.8942 0.0159; O 0.9385 0.4964 0.5705; C 0.4849 0.6207 0.9523; C 0.6744 0.7097 0.8742; C 0.7480 0.6280 0.0691; C 0.3560 0.8572 0.5276; C 0.6070 0.9335 0.6522; C 0.4154 0.0941 0.6520; C 0.6995 0.2294 0.8718; C 0.9511 0.1787 0.9653; C 0.7836 0.2324 0.0972; C 0.6190 0.8381 0.0694; C 0.4233 0.9073 0.7613; C 0.7451 0.0145 0.9439; C 0.7251 0.4170 0.6615; C 0.9194 0.4800 0.8667; C 0.9387 0.2838 0.7001; C 0.6294 0.6295 0.4960; C 0.6629 0.4152 0.3567; C 0.5377 0.5998 0.2671; C 0.9025 0.8369 0.7353; C 0.8853 0.9209 0.5451; C 0.0956 0.9966 0.7302; C 0.9597 0.5276 0.6783; C 0.8007 0.6278 0.3675; C 0.0672 0.7573 0.6057; H 0.4899 0.5336 0.9209; H 0.4229 0.6538 0.8947; H 0.4485 0.6270 0.0164; H 0.6841 0.6269 0.8326; H 0.6079 0.7460 0.8221; H 0.7583 0.7583 0.8924; H 0.7515 0.5428 0.0294; H 0.8347 0.6710 0.0854; H 0.7318 0.6254 0.1413; H 0.2623 0.8661 0.5194; H 0.3712 0.7703 0.5252; H 0.3754 0.8780 0.4618; H 0.6237 0.9444 0.5821; H 0.6337 0.8520 0.6629; H 0.6652 0.9951 0.7143; H 0.3237 0.1060 0.6505; H 0.4311 0.1220 0.5878; H 0.4710 0.1486 0.7209; H 0.6075 0.2214 0.8721; H 0.7039 0.1920 0.7954; H 0.7244 0.3178 0.8863; H 0.9842 0.2657 0.9853; H 0.9588 0.1432 0.8896; H 0.0092 0.1363 0.0179; H 0.8457 0.2019 0.1567; H 0.6951 0.2155 0.1026; H 0.8017 0.3221 0.1127; H 0.7030 0.8891 0.0960; H 0.6002 0.8247 0.1385; H 0.4231 0.8177 0.7535; H 0.3386 0.9315 0.7724; H 0.7737 0.9658 0.8816; H 0.7837 0.9809 0.0105; H 0.7117 0.3993 0.5797; H 0.6869 0.4950 0.6823; H 0.6762 0.3519 0.6784; H 0.8805 0.4259 0.9031; H 0.8867 0.5616 0.8839; H 0.0145 0.4880 0.9021; H 0.9199 0.2490 0.6188; H 0.8927 0.2279 0.7302; H 0.0331 0.2827 0.7347; H 0.6962 0.6105 0.5598; H 0.5436 0.5978 0.4981; H 0.6289 0.7194 0.5076; H 0.7329 0.3942 0.4172; H 0.6789 0.3770 0.2846; H 0.5792 0.3775 0.3578; H 0.5700 0.6040 0.2024; H 0.5049 0.6796 0.2911; H 0.4634 0.5375 0.2413; H 0.9571 0.8039 0.7971; H 0.8301 0.7749 0.6921; H 0.8638 0.9092 0.7690; H 0.8086 0.8616 0.5097; H 0.9273 0.9288 0.4865; H 0.8531 0.0009 0.5706; H 0.1538 0.9762 0.7978; H 0.1511 0.0215 0.6867; H 0.0496 0.0683 0.7548; H 0.9235 0.6076 0.6983; H 0.0546 0.5416 0.7175; H 0.7946 0.7144 0.3623; H 0.8208 0.5834 0.2989; H 0.1170 0.7201 0.6666; H 0.1304 0.7843 0.5699"}, "gas": {"In2(C4H11OSi)2(CH2SiMe3)4": {"search": "The learned potential OrbMol-v2 relaxed 40 shaken starts, with any groups turned, and no other isomer tried. DFT relaxed the shape that it has in the crystal's start, and the potential's lowest. They ended within 0.3 kJ/mol.", "ligand_atoms_at_bonding_distance": "In has 2 C and 2 O (×2)", "dipole_D": 0.0, "symmetry_within_0.3_Å": {"symmetry_number": 1}, "lowest_modes_cm-1": "1 19 23 26 27 28 30 38 39 42 43 47", "structure_Å": "In -0.288 -0.896 1.404; In 0.288 0.896 -1.404; Si -0.145 2.808 3.050; Si 0.145 -2.808 -3.050; Si -2.860 -2.928 2.450; Si 2.661 -2.574 1.816; Si 2.860 2.928 -2.450; Si -2.661 2.574 -1.816; O -0.138 1.207 0.744; O 0.138 -1.207 -0.743; C -1.631 3.863 2.589; C -0.708 1.390 4.157; C 1.142 3.848 3.950; C 1.631 -3.863 -2.589; C 0.708 -1.390 -4.157; C -1.142 -3.848 -3.950; C -4.708 -2.974 2.826; C -1.910 -3.052 4.076; C -2.430 -4.414 1.370; C 1.675 -4.097 1.299; C 3.958 -3.104 3.080; C 3.519 -1.833 0.314; C 4.708 2.974 -2.826; C 1.910 3.052 -4.076; C 2.430 4.414 -1.370; C -1.675 4.097 -1.299; C -3.958 3.104 -3.080; C -3.519 1.833 -0.314; C 0.692 2.136 1.477; C -0.692 -2.136 -1.477; C -2.413 -1.337 1.573; C 1.507 -1.301 2.563; C 2.413 1.337 -1.573; C -1.507 1.301 -2.563; H -2.133 4.247 3.492; H -2.369 3.283 2.014; H -1.333 4.730 1.976; H -1.129 1.789 5.095; H -1.499 0.786 3.682; H 0.124 0.718 4.425; H 0.718 4.306 4.858; H 2.009 3.241 4.255; H 1.513 4.665 3.310; H 2.133 -4.247 -3.492; H 2.369 -3.283 -2.014; H 1.333 -4.730 -1.976; H 1.129 -1.789 -5.095; H 1.499 -0.786 -3.682; H -0.124 -0.718 -4.425; H -0.718 -4.306 -4.858; H -2.009 -3.241 -4.255; H -1.513 -4.665 -3.310; H -5.303 -2.905 1.901; H -5.001 -2.131 3.473; H -4.993 -3.907 3.341; H -2.236 -3.927 4.662; H -2.065 -2.157 4.700; H -0.825 -3.154 3.905; H -2.952 -4.364 0.400; H -2.731 -5.354 1.861; H -1.349 -4.480 1.169; H 0.955 -3.851 0.502; H 1.113 -4.519 2.149; H 2.335 -4.890 0.910; H 4.653 -3.847 2.654; H 3.487 -3.557 3.968; H 4.556 -2.244 3.422; H 4.119 -0.951 0.593; H 2.775 -1.515 -0.433; H 4.198 -2.561 -0.161; H 5.303 2.905 -1.901; H 5.001 2.131 -3.473; H 4.993 3.907 -3.341; H 2.236 3.927 -4.662; H 2.065 2.157 -4.700; H 0.825 3.154 -3.905; H 2.952 4.364 -0.400; H 2.731 5.354 -1.861; H 1.349 4.480 -1.169; H -0.955 3.851 -0.502; H -1.113 4.519 -2.149; H -2.335 4.890 -0.910; H -4.653 3.847 -2.654; H -3.487 3.557 -3.968; H -4.556 2.244 -3.422; H -4.119 0.951 -0.593; H -2.775 1.515 0.433; H -4.198 2.561 0.161; H 1.671 1.677 1.738; H 0.943 2.999 0.827; H -1.671 -1.677 -1.738; H -0.943 -2.999 -0.827; H -2.841 -0.472 2.109; H -2.818 -1.310 0.547; H 1.158 -1.624 3.559; H 2.031 -0.339 2.699; H 2.841 0.472 -2.109; H 2.818 1.310 -0.547; H -1.158 1.624 -3.559; H -2.031 0.339 -2.699"}, "InC12H33OSi3 (the monomer)": {"search": "The learned potential OrbMol-v2 relaxed 40 shaken starts, with its groups turned and its ligands swung about the metal. DFT relaxed the shape that it has in the crystal's start, and the potential's lowest. The first ended lower, by 2.6 kJ/mol.", "net_unpaired_electrons": 0, "ligand_atoms_at_bonding_distance": "In has 2 C and 1 O", "dipole_D": 2.38, "symmetry_within_0.3_Å": {"symmetry_number": 1, "is_chiral": true}, "lowest_modes_cm-1": "26 29 32 35 38 42 50 57 77 84 92 107", "structure_Å": "In 0.325 0.581 1.126; Si 1.681 -0.203 -3.206; Si -2.494 2.162 0.212; Si 0.159 -2.721 1.637; O 1.449 0.105 -0.516; C 0.227 -1.398 -3.244; C 3.291 -1.165 -3.074; C 1.683 0.857 -4.767; C -3.386 3.806 -0.016; C -3.432 1.120 1.473; C -2.443 1.253 -1.438; C -1.395 -2.583 0.573; C -0.111 -4.078 2.918; C 1.635 -3.127 0.551; C 1.516 0.928 -1.687; C -0.745 2.443 0.835; C 0.468 -1.078 2.503; H 0.306 -2.095 -4.095; H 0.197 -1.997 -2.320; H -0.733 -0.864 -3.336; H 3.403 -1.883 -3.903; H 3.327 -1.729 -2.129; H 4.161 -0.489 -3.095; H 1.799 0.236 -5.670; H 2.510 1.585 -4.758; H 0.741 1.420 -4.871; H -2.862 4.443 -0.747; H -3.443 4.363 0.932; H -4.415 3.655 -0.380; H -4.480 0.972 1.165; H -3.441 1.603 2.463; H -2.984 0.119 1.594; H -1.904 1.838 -2.200; H -3.461 1.069 -1.817; H -1.941 0.274 -1.356; H -1.264 -1.852 -0.243; H -2.272 -2.279 1.168; H -1.637 -3.550 0.101; H -0.283 -5.052 2.432; H -0.985 -3.862 3.554; H 0.765 -4.182 3.577; H 2.538 -3.302 1.158; H 1.840 -2.287 -0.132; H 1.455 -4.034 -0.049; H 2.390 1.614 -1.635; H 0.625 1.585 -1.803; H -0.758 2.970 1.803; H -0.150 3.040 0.124; H -0.249 -0.895 3.321; H 1.483 -1.052 2.934"}}}, "doubts": ["Some of these results are doubtful; see the notes after them."], "notes_on_the_results": {"doubts": ["Free In2(C4H11OSi)2(CH2SiMe3)4 has 1 mode under 15 cm⁻¹ in size. Unless it's only a group's turning, such a mode swings too far in the harmonic model, and each may overstate the pressure two to four times."]}, "run_times": ["r²SCAN single point on a molecule, to choose its spin, in VASP (100 atoms): 83 s on 32 vCPUs (AMD EPYC).", "rev-vdW-DF2 relaxation of a crystal and its cell in VASP (200 atoms): 1,436 s on 16 vCPUs (AMD EPYC).", "rev-vdW-DF2 force constants of a crystal by finite differences in VASP, 10 runs (200 atoms): 4,848 to 6,052 s each on 16 vCPUs (AMD EPYC, Intel Xeon).", "phonons and free energies from the force constants, in Phonopy (200 atoms): 7 s on 4 vCPUs (AMD EPYC).", "single points on a crystal, up to r²SCAN+rVV10, in VASP (200 atoms): 1,398 s on 16 vCPUs (AMD EPYC).", "single points on a crystal, up to PBE0, in VASP (200 atoms): 7,016 s on 32 vCPUs (Intel Xeon).", "rev-vdW-DF2 single point on a molecule in its crystal's shape, in VASP, 2 runs (100 atoms): 192 to 279 s each on 32 vCPUs (AMD EPYC, Intel Xeon).", "a search of a molecule's shapes, with the learned potential OrbMol-v2, 3 runs (50 to 100 atoms): 160 to 364 s each on 8 vCPUs (AMD EPYC, Intel Xeon).", "rev-vdW-DF2 relaxation of a molecule in VASP, 2 runs (100 atoms): 863 to 1,701 s each on 32 vCPUs (Intel Xeon).", "rev-vdW-DF2 force constants of a molecule by finite differences in VASP, 17 runs (100 atoms): 1,267 to 2,551 s each on 32 vCPUs (AMD EPYC, Intel Xeon).", "single points on a molecule, up to r²SCAN+rVV10, in VASP (100 atoms): 872 s on 32 vCPUs (AMD EPYC).", "single points on a molecule, up to PBE0, in VASP (100 atoms): 1,945 s on 32 vCPUs (Intel Xeon).", "r²SCAN single point on a molecule, to choose its spin, in VASP (50 atoms): 66 s on 16 vCPUs (AMD EPYC).", "rev-vdW-DF2 relaxation of a molecule in VASP, 2 runs (50 atoms): 677 to 1,321 s each on 16 vCPUs (AMD EPYC).", "rev-vdW-DF2 force constants of a molecule by finite differences in VASP, 8 runs (50 atoms): 2,289 to 3,787 s each on 16 vCPUs (AMD EPYC).", "single points on a molecule, up to r²SCAN+rVV10, in VASP (50 atoms): 527 s on 16 vCPUs (AMD EPYC).", "single points on a molecule, up to PBE0, in VASP (50 atoms): 901 s on 16 vCPUs (AMD EPYC)."]}